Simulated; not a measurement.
{"formula": "YCoNi2Ga4", "space_group": "R-3m", "property": "Bader charges", "method": {"name": "r²SCAN, with Bader's analysis of the density", "program": "our DFT code", "known_error": "In our tests on over 100 crystals, our DFT code's and VASP's mean charges of an element differed by 0.01 e in the median, and by about 0.3 e at most, in perchlorates, where our DFT code's match a calculation with all the electrons."}, "notes": ["Sites are numbered by element in the order of the structure's list, and are given only where an element's atoms differ by 0.05 e or more.", "A Bader charge is not an oxidation state: in a salt it's usually smaller, and in an alloy it also counts how the atoms share the space.", "Our own script averages the atoms' charges, and gives any maximum of the density on a bond between two like atoms of a non-metal or metalloid to those atoms.", "Electrons between the atoms, as in an electride, count as an atom's unless the density has a maximum there.", "The remaining notes are on the crystal's structure and ground state.", "r²SCAN puts the magnetic metals Cr, Fe and Co too low in energy beside many of their compounds, so one that has been made can seem unstable, most of all where that element is among its competing phases.", "r²SCAN can give a metal moments that are too large, or that the real one lacks, and can choose the wrong order."], "caution": "The crystal's structure or ground state is in some doubt; see the notes after the results.", "values": {"mean_charges_e": {"Y": 1.66, "Co": -0.21, "Ni": -0.54, "Ga": -0.09}, "charges_of_unlike_sites_e": {"Ga1": 0.26, "Ga2": -0.45}, "mean_basin_volumes_Å3": {"Y": 16.5, "Co": 11.8, "Ni": 14.5, "Ga": 15.8}}, "structure": {"cell": {"a": 4.034, "c": 25.63}, "sites": [["Y", "3a", 0, 0, 0], ["Co", "3b", 0, 0, 0.5], ["Ni", "6c", 0, 0, 0.2319], ["Ga", "6c", 0, 0, 0.1323], ["Ga", "6c", 0, 0, 0.4045]], "relaxed_in": "r²SCAN", "starting_structure": "a calculated one from the Alexandria database"}, "ground_state": {"method": "r²SCAN", "program": "our DFT code", "energy_above_hull_meV_per_atom": 59, "magnetic_order": "antiferromagnetic"}, "notes_on_the_results": {"notes": ["The remaining notes are on the crystal's structure and ground state.", "In its magnetic order, a distortion strains the crystal by up to 0.2%, which is averaged out in the structure that is given."]}, "run_times": {"this_property": ["Our DFT code, r²SCAN single point with Bader charges (16 atoms, 400 k-points, spin-polarised): 64 s on 16 vCPUs (AMD EPYC)."]}}